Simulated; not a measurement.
{"formula": "BiGaIr2S6", "space_group": "P2_1/m", "property": "point defect", "of": {"defect": "interstitial S"}, "method": {"name": "r²SCAN supercell at one k-point, searched from several starting structures in PBEsol, corrected for its size, and set against HSE06's band edges", "program": "VASP 6.6.1, with our DFT code for the band edges and the permittivity, and pydefect 0.10.1 for the correction"}, "notes": ["Charges from 0 to −2 were calculated, in a supercell of 60 atoms whose images lie 10.6 Å apart. There, at one mean-value k-point, away from Γ, VASP relaxed nine defect structures with PBEsol, and then, with r²SCAN, the best at each charge that the defect held. A relaxation stops, often at its first step in the second functional, once it is predicted to gain under 4 meV more in the first or 8 meV in the second, and that gain is counted. One that runs out of steps may have up to 50 meV left. The size correction (after Kumagai and Oba) uses a static permittivity of 13 to 26 by axis."], "caution": "Some of these results are doubtful; see the notes after them.", "structure": {"cell": {"a": 10.56, "b": 3.683, "c": 11.565, "beta": 116.24}, "sites": [["Bi", "2e", 0.0995, 0.25, 0.372], ["Ga", "2e", 0.6623, 0.25, 0.9211], ["Ir", "2e", 0.2516, 0.25, 0.7526], ["Ir", "2e", 0.4572, 0.25, 0.3532], ["S", "2e", 0.0499, 0.25, 0.7963], ["S", "2e", 0.2537, 0.25, 0.1446], ["S", "2e", 0.4587, 0.25, 0.7228], ["S", "2e", 0.6322, 0.25, 0.5699], ["S", "2e", 0.6399, 0.25, 0.107], ["S", "2e", 0.8554, 0.25, 0.3917]], "relaxed_in": "r²SCAN", "starting_structure": "a calculated one from the Open Quantum Materials Database"}, "values": {"host_band_gap_eV": 1.65, "stable_charges": [0, -2], "further_charges_may_be_stable": true, "transition_levels": [{"charges": "0/-2", "above_valence_band_eV": 1.42, "below_conduction_band_eV": 0.23}], "formation_energy_with_fermi_level_at_valence_band_top_eV": {"0": 1.38, "-2": 4.21}, "formation_energy_with_fermi_level_in_mid_gap_eV": 1.38, "growth_for_these_energies": {"favours_the_defect": "most", "chemical_potentials_from_elements_at_0_K_eV": {"S": -0.27}, "in_equilibrium_with": ["the phases into which the crystal would decompose, in its place", "solid BiIr₄S₈ (structure by analogy)", "solid Bi₂S₃ from the Materials Project", "solid IrS₂ from the Materials Project"]}, "opposite_growth": {"chemical_potentials_from_elements_at_0_K_eV": {"S": -0.78}, "in_equilibrium_with": ["the phases into which the crystal would decompose, in its place", "solid BiGa₂S₄ from the Materials Project", "solid BiIr₄S₈ (structure by analogy)", "solid BiIrS from the Materials Project", "solid Ga₃IrS₃ from our own calculations"], "adds_to_formation_energy_eV": 0.52}}, "ground_state": {"method": "r²SCAN", "program": "our DFT code", "energy_above_hull_meV_per_atom": 28, "magnetic_order": "none"}, "notes_on_the_results": {"notes": ["Aligned by the mean electrostatic potential, HSE06's valence-band top lies 0.45 eV below r²SCAN's, and its conduction-band bottom 0.24 eV above r²SCAN's, whose gap is 0.96 eV with the supercell's settings. These values leave out spin–orbit coupling, which narrows the ground state's gap by 0.07 eV. Unless it is said below, a deep level stays put while those edges move, so its depth changes by that edge's shift.", "The level (0/−2) takes more than one electron at once (negative U), and there the charge −1 lies 0.79 eV higher with its hole self-trapped (and its self-interaction taken out).", "At a charge of −2, it has 1 Ga at 2.27 Å and 1 Bi at 2.55 Å, and one Bi atom has moved 1.1 Å towards it. At a charge of 0, it has 1 S at 2.01 Å, and one S atom has moved 0.7 Å away from it.", "These energies put the crystal 28 meV per atom above its competing phases of other formulas, which is within the functional's error, so it is taken as level with them, which narrows the chemical potentials' range or fixes them. From its element at 0 K, whatever else that would form, it costs 0.27 eV less.", "No run was made at a positive charge, since the search stops where PBEsol shows no level of the defect's own for more holes, so such a state isn't ruled out. That near the conduction-band bottom, and at so high a charge, (0/−2) may not lie in the gap at all, given the error of the correction for the cell's size.", "These further numbers aren't settled. The distortion that traps the hole costs 0.43 eV, so that its light would peak at 0.60 eV.", "With the Fermi level at the valence-band top, the formation energy is 3.59 eV at a charge of −1. By these runs that charge is never stable.", "The level (0/−2) lies inside r²SCAN's own conduction band, and would leave the gap if it moved with that edge to HSE06's. Only its likeliest places were calculated, so a lower one may have been missed. Only the nearest neighbours are listed, so longer bonds may be left out.", "The remaining notes are on the crystal's structure and ground state.", "Spin–orbit coupling narrows the gap in r²SCAN little, if at all. In our tests on such compounds of Pb, Bi or Po, that gap was typically 20 to 30% narrower than HSE06's, which may itself be too wide."], "on_the_method": {"known_error": "This sort of defect wasn't checked systematically, but donors' levels deeper than 0.1 eV were 0.4 eV from measured ones on average, and anion vacancies' 0.6 eV; formation energies were 0.5 eV off for Schottky and Frenkel pairs, nearly all in halides, and a like calculation of neutral oxygen vacancies was 0.8 eV off."}}, "run_times": {"this_property": ["Our DFT code, r²SCAN single point (20 atoms, 24 k-points): 22 s on 4 vCPUs (AMD EPYC).", "Our DFT code, r²SCAN single point (20 atoms, 100 k-points): 16 s on 16 vCPUs (AMD EPYC).", "Our DFT code, HSE06 single point with band energies (20 atoms, 48 k-points, bands at 4 k-points): 3.1 min on 32 vCPUs (AMD EPYC).", "Our DFT code, r²SCAN single point with band energies (20 atoms, 70 k-points, bands at 4 k-points): 10 s on 16 vCPUs (AMD EPYC).", "Our DFT code, r²SCAN DFPT Γ-point phonons, permittivity and Born charges with their ground state (20 atoms, 70 k-points, further k-points of its own for the field's response): 3.5 min on 16 vCPUs (AMD EPYC).", "pydefect, finite-size charge corrections, 12 runs: 2 to 5 s each on 4 vCPUs (AMD EPYC), summing to 37 s.", "Its runs, timed or not, include those on the perfect crystal, and any on an element, but not those behind its hull of competing phases."]}}